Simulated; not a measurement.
{"formula": "LiInBr4", "space_group": "P-42c", "property": "refractive index and optical absorption", "method": {"name": "r²SCAN+rVV10 by independent particles, moved to HSE06's gap, without excitons, local fields, phonons or spin–orbit coupling", "program": "dft", "known_error": "In our tests on 54 crystals with direct gaps over 1.2 eV, it missed the refractive index measured below the gap by 3% on average, while Abbe numbers were about a quarter too high, and absorption near the edge was often only half the measured."}, "notes": ["The onsets rest on HSE06's gap, which is too narrow in such halides, and leave out excitons, which lower a real edge and so take back part of that error. In our tests on five, that gap lay from 1.5 eV under the measured edge of absorption to 0.3 above it.", "The remaining notes are on the crystal's structure and ground state.", "The gap of a halide in r²SCAN+rVV10 is typically 25 to 35% too narrow, by our tests."], "caution": "Some of these results are doubtful; see the notes after them.", "structure": {"cell": {"a": 5.735, "c": 11.373}, "sites": [["Li", "2e", 0, 0, 0], ["In", "2b", 0.5, 0, 0.25], ["Br", "8n", 0.2622, 0.252, 0.6224]], "relaxed_in": "r²SCAN+rVV10", "starting_structure": "a calculated one, made by putting other elements into a structure from the Materials Project or the Crystallography Open Database and relaxing it with the learned potential PET-OMat"}, "values": {"refractive_index_at_long_wavelengths": 1.83, "electronic_permittivity": 3.35, "refractive_index_at_589_nm": 1.88, "birefringence_at_long_wavelengths": 0.001, "birefringence_at_589_nm": 0.002, "abbe_number": 24, "onset_of_direct_absorption_at_1_per_μm_eV": 4.11, "onset_above_band_gap_eV": 0.03, "onset_of_direct_absorption_at_10_per_μm_eV": 4.6, "direct_absorption_at_589_nm_per_μm": 0, "efficiency_of_an_ideal_solar_cell_0.5_μm_thick_by_direct_absorption_percent": 0.0}, "ground_state": {"method": "r²SCAN+rVV10", "program": "dft", "energy_above_hull_meV_per_atom": 45, "magnetic_order": "none"}, "notes_on_the_results": {"notes": ["Every transition is moved up by 0.73 eV, which makes the least direct gap 4.08 eV, as in HSE06. That is also its band gap.", "The transition across r²SCAN+rVV10's least direct gap, at Γ, is allowed: its Kane energy 2|p|²/m is 1.73 eV, as a mean over polarisations (0.00 across c and 5.2 along c). Another strong transition lies only 0.04 eV higher, and isn't counted.", "The polarisations' onsets lie close together: their spread, from where one reaches 1 per μm to where all do, is 0.04 eV.", "Up to 11 eV, the mean ε₂, smoothed by 0.1 eV, has peaks of 2.2 at 5.0 eV, 2.1 at 5.9 eV, 4.8 at 8.6 eV and 4.5 at 10.5 eV.", "Spin–orbit coupling, which is left out, narrows the least direct gap by 0.16 eV, and may move the onsets by as much."]}, "run_times": {"this_property": ["HSE06 single point with band energies (12 atoms, 18 k-points, bands at 7 k-points): 15 s on 16 vCPUs (AMD EPYC).", "r²SCAN+rVV10 single point with independent-particle optics (12 atoms, 75 k-points, 110 bands, k·p interpolation between the k-points): 1.8 min on 4 vCPUs (Intel Xeon).", "r²SCAN+rVV10 single point with independent-particle optics (12 atoms, 75 k-points, 1 k-point for the optics, 28 empty bands): 57 s on 4 vCPUs (Intel Xeon).", "Together these used 15 vCPU-minutes."]}}